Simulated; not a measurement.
{"formula": "BaCuScTe2Se", "space_group": "Cmcm", "property": "point defect", "of": {"defect": "interstitial H"}, "method": {"name": "r²SCAN+rVV10 supercell at one k-point, searched from several starting structures in PBEsol, corrected for its size, and set against HSE06's band edges", "program": "VASP 6.6.1, with our DFT code for the band edges and the permittivity, and pydefect 0.10.1 for the correction", "known_error": "Hydrogen's levels were 0.07 eV from measured ones on average in eight semiconductors; formation energies were 0.5 eV off for Schottky and Frenkel pairs, nearly all in halides, and a like calculation of neutral oxygen vacancies was 0.8 eV off."}, "notes": ["Charges from +1 to −1 were calculated, in a supercell of 48 atoms whose images lie 9.6 Å apart. There, at one mean-value k-point, away from Γ, VASP relaxed twelve defect structures with PBEsol, and then, with r²SCAN+rVV10, the best at each charge that the defect held. A relaxation stops, often at its first step in the second functional, once it is predicted to gain under 4 meV more in the first or 8 meV in the second, and that gain is counted. One that runs out of steps may have up to 50 meV left. The size correction (after Kumagai and Oba) uses a static permittivity of 15 to 25 by axis.", "H₂ is taken as no richer than at 1000 K and 1 bar, and all else is at 0 K.", "Only its likeliest places were calculated, so a lower one may have been missed. Only the nearest neighbours are listed, so longer bonds may be left out.", "The remaining notes are on the crystal's structure and ground state.", "r²SCAN+rVV10 puts Cu's and Ag's filled d levels too high, so such a compound's gap is typically 0.6 to 1.1 eV too narrow, and can close.", "With spin–orbit coupling a gap in r²SCAN+rVV10 is usually too narrow, so it needn't be nearer the real one than the gap without."], "structure": {"cell": {"a": 4.225, "b": 14.522, "c": 10.556}, "sites": [["Ba", "4c", 0, 0.2656, 0.25], ["Cu", "4c", 0, 0.5277, 0.25], ["Sc", "4a", 0, 0, 0], ["Te", "8f", 0, 0.3652, 0.5535], ["Se", "4c", 0, 0.9393, 0.25]], "relaxed_in": "r²SCAN+rVV10", "starting_structure": "a calculated one from the Open Quantum Materials Database"}, "values": {"host_band_gap_eV": 1.01, "stable_charges": [1, -1], "further_charges_may_be_stable": true, "transition_levels": [{"charges": "+1/-1", "above_valence_band_eV": 0.64, "below_conduction_band_eV": 0.38}], "formation_energy_with_fermi_level_at_valence_band_top_eV": {"+1": 1.43, "0": 2.12, "-1": 2.71}, "formation_energy_with_fermi_level_in_mid_gap_eV": 1.94, "growth_for_these_energies": {"favours_the_defect": "most", "chemical_potentials_from_elements_at_0_K_eV": {"H": -0.71}, "in_equilibrium_with": ["H₂ gas at 1000 K and 1 bar"]}, "capture_of_a_carrier": {"charge_before": -1, "captures": "hole", "zero_phonon_line_eV": 0.58, "relaxation_energy_eV": 0.34, "mean_phonon_energy_meV": 54, "huang_rhys_factor": 6.2, "classical_barrier_to_nonradiative_capture_eV": 0.05, "emission_peak_if_radiative_eV": null, "emission_width_at_300_K_eV": null}}, "ground_state": {"method": "r²SCAN+rVV10", "program": "our DFT code", "energy_above_hull_meV_per_atom": 4, "magnetic_order": "none"}, "notes_on_the_results": {"notes": ["Aligned by the mean electrostatic potential, HSE06's valence-band top lies 0.36 eV below r²SCAN+rVV10's, and its conduction-band bottom 0.14 eV above r²SCAN+rVV10's, whose gap is 0.51 eV with the supercell's settings. These values leave out spin–orbit coupling, which narrows the ground state's gap by 0.14 eV. Unless it is said below, a deep level stays put while those edges move, so its depth changes by that edge's shift.", "The level (+1/−1) takes more than one electron at once, but there the charge 0 lies 0.06 eV higher, so near that a negative U isn't shown.", "At a charge of +1, it has 1 Se at 1.54 Å. At a charge of −1, it has 1 Cu at 1.79 Å and 2 Sc at 1.96 Å.", "At a charge of −1 the defect can capture a hole from the valence-band top, which frees 0.58 eV. The atoms then move, by 2.8 amu^½ Å in mass-weighted distance, and give 0.34 eV to phonons, so the emission peaks at 0.25 eV. Of that relaxation, 0.09 eV is the correction for the cell's size, mostly for the ions' polarisation beyond it. The motion and its forces are only those within the cell. By the forces that set off that motion, the phonons' mean energy is 54 meV, and so the Huang–Rhys factor is 6.2. That makes the band 0.32 eV wide at half its height in the cold, and 0.36 eV at 300 K. The two states' parabolas cross 0.05 eV up, which is the classical barrier to capture without light. Any error in HSE06's gap passes into these energies. This capture is at the level (0/−1), 0.58 eV above the valence-band top and 0.43 eV below the conduction-band bottom. That isn't among the levels above, since the state at a charge of 0 misses being stable by 0.06 eV where it comes nearest. In that state, with one unpaired electron and 56% of the atoms' spin on one Cu, two Sc and one Te, it has 1 Cu at 1.63 Å and 2 Sc at 2.17 Å. Stiff modes rule the phonons' mean energy, so the Huang–Rhys factor is a lower bound. By these energies so much of what the capture frees goes to phonons that it would hardly give light, so its peak and width are only for information. In our tests in GaN, this method's emission peaks were 0.15 to 0.9 eV too low."]}, "run_times": {"this_property": ["Our DFT code, r²SCAN single point, 2 runs (12 atoms): 16 s (48 k-points) and 30 s (144 k-points) on 4 vCPUs (AMD EPYC).", "Our DFT code, r²SCAN single point with band energies (12 atoms, 96 k-points, bands at 99 k-points): 16 s on 16 vCPUs (AMD EPYC).", "Our DFT code, r²SCAN single point with band energies (12 atoms, 96 k-points, bands at 8 k-points): 22 s on 4 vCPUs (AMD EPYC).", "Our DFT code, HSE06 single point with band energies (12 atoms, 81 k-points, bands at 1 k-point): 3.4 min on 16 vCPUs (AMD EPYC).", "Our DFT code, HSE06 single point (12 atoms, 81 k-points): 3.7 min on 16 vCPUs (AMD EPYC).", "Our DFT code, r²SCAN single point with band energies (12 atoms, 81 k-points, bands at 4 k-points): 14 s on 4 vCPUs (Intel Xeon).", "Our DFT code, r²SCAN DFPT Γ-point phonons, permittivity and Born charges with their ground state (12 atoms, 96 k-points, 324-point k-mesh for the density and further k-points of its own for the field's response): 3.1 min on 16 vCPUs (AMD EPYC).", "pydefect, finite-size charge corrections, 13 runs: 2 to 3 s each on 4 vCPUs (AMD EPYC), summing to 28 s.", "Its runs, timed or not, include those on the perfect crystal, and any on an element, but not those behind its hull of competing phases."]}}